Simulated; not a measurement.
{"formula": "LaMnZn11", "space_group": "C2/m", "property": "Bader charges", "method": {"name": "r²SCAN, with Bader's analysis of the density", "program": "our DFT code", "known_error": "In our tests on over 100 crystals, our DFT code's and VASP's mean charges of an element differed by 0.01 e in the median, and by about 0.3 e at most, in perchlorates, where our DFT code's match a calculation with all the electrons."}, "notes": ["Sites are numbered by element in the order of the structure's list, and are given only where an element's atoms differ by 0.05 e or more.", "A Bader charge is not an oxidation state: in a salt it's usually smaller, and in an alloy it also counts how the atoms share the space.", "Our own script averages the atoms' charges, and gives any maximum of the density on a bond between two like atoms of a non-metal or metalloid to those atoms.", "Electrons between the atoms, as in an electride, count as an atom's unless the density has a maximum there.", "The remaining notes are on the crystal's structure and ground state.", "r²SCAN can give a metal moments that are too large, or that the real one lacks, and can choose the wrong order."], "caution": "The crystal's structure or ground state is in some doubt; see the notes after the results.", "structure": {"cell": {"a": 5.126, "b": 12.7, "c": 6.845, "beta": 112.08}, "sites": [["La", "2a", 0, 0, 0], ["Mn", "2d", 0, 0.5, 0.5], ["Zn", "2c", 0, 0, 0.5], ["Zn", "4e", 0.25, 0.25, 0], ["Zn", "8j", 0.1137, 0.3854, 0.2273], ["Zn", "8j", 0.1929, 0.1772, 0.3578]], "relaxed_in": "r²SCAN", "starting_structure": "a calculated one from the Alexandria database"}, "values": {"mean_charges_e": {"La": 1.38, "Mn": 0.31, "Zn": -0.15}, "charges_of_unlike_sites_e": {"Zn1": -0.24, "Zn2": -0.16, "Zn3": -0.2, "Zn4": -0.08}, "mean_basin_volumes_Å3": {"La": 21.9, "Mn": 13.5, "Zn": 15.5}}, "ground_state": {"method": "r²SCAN", "program": "our DFT code", "energy_above_hull_meV_per_atom": 45, "magnetic_order": "antiferromagnetic"}, "notes_on_the_results": {"notes": ["The remaining notes are on the crystal's structure and ground state.", "A non-collinear magnetic order, of which none was calculated, is likely to be lower."]}, "run_times": {"this_property": ["Our DFT code, r²SCAN single point with Bader charges (26 atoms, 270 k-points, spin-polarised): 4.9 min on 16 vCPUs (AMD EPYC)."]}}